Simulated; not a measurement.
{"formula": "Ba8Au5", "space_group": "C2/m", "property": "orbital make-up of the electronic states", "method": {"name": "r²SCAN, with Löwdin's projections of the states", "program": "our DFT code", "known_error": "In our tests on 61 crystals, our DFT code and VASP agreed within 0.05 eV on a centre and 1 point on a share nine times in ten, but another choice of orbitals often changes a share by 10 to 60% of itself, and typically moves a centre by 0.1 eV, or by 0.3 for an early metal's d and 0.7 for a metal's p."}, "notes": ["Our DFT code projects the states on free atoms' orbitals, made orthogonal by Löwdin's method, and our own script averages over energy, so counts and shares are approximate.", "A shell's centre is the mean energy of the middle 80% of its filled states, over all its element's atoms, and its marks are the means around their 10% and 90% points. Its count includes its share of the bonds, so a formally empty shell has one too.", "Energies are from the Fermi level, and states are counted down to −12 eV, or −17 for Ba 5p. A shell may have gaps between its marks, so its centre is a mean and needn't be a level. Weight in a distant band can pull a mark far out, and the centre too.", "Densities of states are of both spins, and are converged to about 5%, except beside narrow peaks and in dips. Those at the Fermi level are averaged over about 0.1 eV, so beside a steep edge they take in its tail.", "The rest of the states lies in shells that aren't named, such as most elements' outer s, or in no orbital, as between the atoms. Most metals' empty p shells aren't projected on, so their neighbours' counts and shares take in part of that weight.", "The empty d shell of Ba is projected on for the shares, and not for the counts.", "The d shell of Ba is wide enough to take in part of the neighbours' states, so its weight at the Fermi level can be too high.", "These states are calculated without spin–orbit coupling, which would split Au 5d and Ba 5p."], "values": {"filled_shells": {"Ba 5p": {"electrons_per_atom": 6.0, "centre_eV": -14.55, "lower_mark_eV": -14.7, "upper_mark_eV": -14.4}, "Au 5d": {"electrons_per_atom": 9.9, "centre_eV": -4.84, "lower_mark_eV": -5.0, "upper_mark_eV": -4.6}}, "states_at_the_fermi_level_per_eV_per_atom": 0.8, "mean_states_per_eV_per_atom_in_ranges_from_the_fermi_level": {"−1.5 to 0 eV": 0.56, "−0.3 to 0 eV": 0.71, "0 to 0.3 eV": 0.77, "0 to 1.5 eV": 1.51}, "shares_at_the_fermi_level_percent": {"Ba 5d": 63, "Au 5d": 1, "the rest": 36}, "states_at_the_fermi_level_per_eV_per_atom_of_its_element": {"Ba 5d": 0.82, "Au 5d": 0.023}}, "structure": {"cell": {"a": 15.267, "b": 9.492, "c": 11.201, "beta": 132.64}, "sites": [["Ba", "4i", 0.0303, 0, 0.3267], ["Ba", "4i", 0.468, 0, 0.667], ["Ba", "8j", 0.2123, 0.2449, 0.1651], ["Au", "2a", 0, 0, 0], ["Au", "4h", 0, 0.2509, 0.5], ["Au", "4i", 0.2546, 0, -0.0001]], "relaxed_in": "r²SCAN", "starting_structure": "a calculated one from the Alexandria database"}, "ground_state": {"method": "r²SCAN", "program": "our DFT code", "energy_above_hull_meV_per_atom": 16, "magnetic_order": "none"}, "notes_on_the_results": {"notes": ["Within 1.5 eV of the Fermi level the density of states, per eV and atom and averaged over about 0.1 eV, is highest (2.26) at +1.00 eV. It stays above half of that from +0.43 to +1.43 eV. Within 1.5 eV of the Fermi level it is lowest (0.14) at the lower end of that range."]}, "run_times": {"this_property": ["Our DFT code, r²SCAN single point with density of states, 2 runs (13 atoms, 5×5×5 k-mesh, 9×9×9 k-mesh for the density of states): 1.7 to 1.9 min each on 16 vCPUs (AMD EPYC).", "Of these, the runs added for the analysis of the shells (methods run: r²SCAN) used 27 vCPU-minutes.", "Of these, the runs added for the analysis of the Fermi level (methods run: r²SCAN) used 31 vCPU-minutes.", "A calculation may also rest on runs that weren't added for it."]}}